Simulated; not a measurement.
{"formula": "K2SrV4O12", "space_group": "P4/nbm", "property": "spin–orbit splittings at the band edges", "method": {"name": "r²SCAN with spin–orbit coupling", "program": "dft", "known_error": "In our tests on 11 semiconductors with no atom heavier than tellurium, r²SCAN's split-off energies were typically 5% under the measured ones (in Carrier and Wei, arXiv:cond-mat/0403409), while its gaps are usually too narrow, and its spin splittings have had only one test against measurement (Sakano et al., arXiv:1205.3005)."}, "notes": ["The bands, and so the gap, were made self-consistent with spin–orbit coupling, with no atom moved.", "The crystal has an inversion, which with time reversal keeps every level twofold, so no band's spins are split.", "The remaining notes are on the crystal's structure and ground state.", "In a chromate or an alkali metal's vanadate, the gap in r²SCAN can be too wide, as four were by 15 to 23% in our tests."], "values": {"r²SCAN_gap_without_the_coupling_eV": 3.4, "r²SCAN_gap_with_the_coupling_eV": 3.4, "valence_top_at": "Γ", "conduction_bottom_at": "Γ", "valence_spin_splitting_meV": 0, "valence_spin_splitting_coefficient_α_eV_Å": 0, "conduction_spin_splitting_meV": 0, "conduction_spin_splitting_coefficient_α_eV_Å": 0}, "structure": {"origin_choice": 2, "cell": {"a": 10.898, "c": 5.343}, "sites": [["K", "4e", 0, 0, 0], ["Sr", "2a", 0.25, 0.25, 0], ["V", "8l", 0.5301, 0.25, 0.5], ["O", "8m", 0.1259, 0.8741, 0.3958], ["O", "16n", 0.0552, 0.2046, 0.2641]], "relaxed_in": "r²SCAN", "starting_structure": "a measured one from the Crystallography Open Database"}, "ground_state": {"method": "r²SCAN", "program": "dft", "energy_above_hull_meV_per_atom": 0, "magnetic_order": "none"}, "notes_on_the_results": {"notes": ["Without the coupling, neither edge is a threefold level that lies clear of the other bands, so no split-off energy is given."]}, "run_times": {"this_property": ["r²SCAN+SOC single point with band energies (38 atoms, 24 k-points, with a search for the band edges over many further k-points): 48 s on 16 vCPUs (AMD EPYC)."]}}